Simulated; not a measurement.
{"formula": "Na3TlO2", "space_group": "Pnma", "property": "Raman spectrum", "method": {"name": "harmonic modes at Γ, from force constants, Born charges and Raman tensors by perturbation theory in r²SCAN, with Placzek's formula for a powder's areas at 532 nm and 300 K, off resonance", "program": "The DFT code, with our own scripts for the modes, their symmetries and their areas", "known_error": "In our tests on 40 insulators, half of 110 measured Raman lines were met within 1.4%, and nine in ten within 7%; the line of largest area was the one that is measured strongest in 8 of 10 crystals (whose spectra we took from memory), and no efficiency was set against a measured one."}, "notes": ["Strongest means of largest area. Widths aren't calculated, and a narrow line may stand taller.", "Only a few kinds of bond are examined in naming a mode's motion, so it may also stretch others.", "The vibrations are calculated without spin–orbit coupling, which can shift them with such heavy atoms.", "The remaining notes are on the crystal's structure and ground state.", "The gap in r²SCAN is typically 20 to 30% too narrow, by our tests."], "caution": "Some of these results are doubtful; see the notes after them.", "values": {"lines_allowed_by_symmetry": 30, "strongest_line_cm-1": 73, "strongest_line_percent_of_area": 13, "strongest_line_efficiency_1e-9_per_cm_per_sr": 72, "total_efficiency_1e-9_per_cm_per_sr": 540, "lines": [{"frequency_cm-1": 64, "symmetry": "Ag", "area_percent_of_strongest": 73, "kinetic_energy_and_motion": "Tl 81%"}, {"frequency_cm-1": 73, "symmetry": "B3g", "area_percent_of_strongest": 100, "kinetic_energy_and_motion": "Tl 74%, Na 20%"}, {"frequency_cm-1": 77, "symmetry": "B2g", "area_percent_of_strongest": 52, "kinetic_energy_and_motion": "Tl 96%"}, {"frequency_cm-1": 87, "symmetry": "B1g", "area_percent_of_strongest": "<1", "kinetic_energy_and_motion": "Tl 94%"}, {"frequency_cm-1": 95, "symmetry": "Ag", "area_percent_of_strongest": 12, "kinetic_energy_and_motion": "Tl 84%"}, {"frequency_cm-1": 100, "symmetry": "B2g", "area_percent_of_strongest": 44, "kinetic_energy_and_motion": "Tl 91%"}, {"frequency_cm-1": 113, "symmetry": "Ag", "area_percent_of_strongest": 3, "kinetic_energy_and_motion": "Na 83%, Tl 16%"}, {"frequency_cm-1": 116, "symmetry": "B3g", "area_percent_of_strongest": 2, "kinetic_energy_and_motion": "Na 66%, Tl 22%"}, {"frequency_cm-1": 123, "symmetry": "B1g", "area_percent_of_strongest": 32, "kinetic_energy_and_motion": "Na 98%"}, {"frequency_cm-1": 128, "symmetry": "B2g", "area_percent_of_strongest": 24, "kinetic_energy_and_motion": "Na 96%"}, {"frequency_cm-1": 157, "symmetry": "B3g", "area_percent_of_strongest": 2, "kinetic_energy_and_motion": "Na 98%"}, {"frequency_cm-1": 166, "symmetry": "B2g", "area_percent_of_strongest": 6, "kinetic_energy_and_motion": "Na 86%"}, {"frequency_cm-1": 184, "symmetry": "Ag", "area_percent_of_strongest": "<1", "kinetic_energy_and_motion": "Na 88%"}, {"frequency_cm-1": 187, "symmetry": "B1g", "area_percent_of_strongest": 61, "kinetic_energy_and_motion": "Na 99%"}, {"frequency_cm-1": 198, "symmetry": "Ag", "area_percent_of_strongest": 42, "kinetic_energy_and_motion": "Na 82%, O 15%"}, {"frequency_cm-1": 203, "symmetry": "Ag", "area_percent_of_strongest": 20, "kinetic_energy_and_motion": "Na 89%"}, {"frequency_cm-1": 204, "symmetry": "B1g", "area_percent_of_strongest": 2, "kinetic_energy_and_motion": "Na 95%"}, {"frequency_cm-1": 205, "symmetry": "B3g", "area_percent_of_strongest": 20, "kinetic_energy_and_motion": "Na 91%"}, {"frequency_cm-1": 223, "symmetry": "B2g", "area_percent_of_strongest": 5, "kinetic_energy_and_motion": "Na 92%"}, {"frequency_cm-1": 224, "symmetry": "B1g", "area_percent_of_strongest": "<1", "kinetic_energy_and_motion": "Na 96%"}, {"frequency_cm-1": 230, "symmetry": "B2g", "area_percent_of_strongest": 37, "kinetic_energy_and_motion": "Na 98%"}, {"frequency_cm-1": 237, "symmetry": "B3g", "area_percent_of_strongest": 46, "kinetic_energy_and_motion": "Na 91%"}, {"frequency_cm-1": 260, "symmetry": "Ag", "area_percent_of_strongest": 25, "kinetic_energy_and_motion": "Na 87%"}, {"frequency_cm-1": 274, "symmetry": "B2g", "area_percent_of_strongest": 16, "kinetic_energy_and_motion": "Na 84%; stretches Na–O"}, {"frequency_cm-1": 305, "symmetry": "B3g", "area_percent_of_strongest": 5, "kinetic_energy_and_motion": "O 67%, Na 33%; stretches Na–O"}, {"frequency_cm-1": 306, "symmetry": "B1g", "area_percent_of_strongest": 1, "kinetic_energy_and_motion": "O 92%; stretches Na–O"}, {"frequency_cm-1": 307, "symmetry": "Ag", "area_percent_of_strongest": 39, "kinetic_energy_and_motion": "O 65%, Na 35%; stretches Na–O"}, {"frequency_cm-1": 307, "symmetry": "B2g", "area_percent_of_strongest": 5, "kinetic_energy_and_motion": "O 74%, Na 23%; stretches Na–O"}, {"frequency_cm-1": 359, "symmetry": "Ag", "area_percent_of_strongest": 39, "kinetic_energy_and_motion": "O 88%; stretches Tl–O and Na–O"}, {"frequency_cm-1": 451, "symmetry": "B2g", "area_percent_of_strongest": 33, "kinetic_energy_and_motion": "O 87%; stretches Na–O and Tl–O"}], "optical_modes_by_where_symmetry_allows_them": {"Raman": "9Ag + 6B1g + 9B2g + 6B3g", "infrared": "11B1u + 8B2u + 11B3u", "neither Raman nor infrared": "9Au"}, "mean_electronic_permittivity": 4.48}, "structure": {"cell": {"a": 11.419, "b": 6.68, "c": 5.347}, "sites": [["Na", "4c", 0.0769, 0.25, 0.2528], ["Na", "8d", 0.1662, -0.0019, 0.7522], ["Tl", "4c", 0.4093, 0.25, 0.7401], ["O", "4a", 0, 0, 0], ["O", "4c", 0.2427, 0.25, 0.4916]], "relaxed_in": "r²SCAN", "starting_structure": "a measured one from the Crystallography Open Database"}, "ground_state": {"method": "r²SCAN", "program": "dft", "energy_above_hull_meV_per_atom": 0, "magnetic_order": "none"}, "notes_on_the_results": {"notes": ["The line at 64 cm⁻¹ is 73% as strong as the strongest, so the calculation's error could make them change places.", "In the vibration at 73 cm⁻¹, with the largest move of an atom taken as 0.1 Å, the first-order changes of length include −0.04 to +0.04 Å for Na–O (2.28 to 2.35 Å long, and changing most at 2.32) and −0.07 to +0.07 Å for Tl–O (2.32 to 2.35 Å long, and changing most at 2.35).", "For the three strongest lines, the sites with at least 15% of the kinetic energy are: Tl (74%) and Na2 (18%) in the B3g line at 73 cm⁻¹; Tl (81%) in the Ag line at 64 cm⁻¹; Na2 (96%) in the B1g line at 187 cm⁻¹. An element's sites are numbered in the structure's order.", "With a least direct gap of only 2.67 eV in r²SCAN, the Raman strengths are rough, and in our test a gap of 1.2 eV gave ZnO the wrong strongest line. They grow fast as a gap narrows, so any error in the gap shows in them, and a laser of 2.33 eV that is near the real gap, or above it, gives other strengths, by resonance.", "A separate calculation of its harmonic spectrum, by frozen waves, found no imaginary mode at its own wavevectors."]}, "run_times": {"this_property": ["r²SCAN DFPT Γ-point phonons, permittivity and Born charges with their ground state (24 atoms, 40 k-points, further k-points of its own for the field's response): 1.8 min on 16 vCPUs (Intel Xeon).", "r²SCAN DFPT Raman tensors and χ⁽²⁾ with their ground state (24 atoms, 40 k-points, further k-points of its own for the field's response): 2.9 min on 16 vCPUs (Intel Xeon).", "Together these used 75 vCPU-minutes."]}}